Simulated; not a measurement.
{"formula": "Cu2AuF6", "space_group": "C2/c", "property": "electric field gradients and quadrupole couplings", "method": {"name": "r²SCAN+U (U = 3 eV on Cu)", "program": "dft", "known_error": "These runs use the DFT code's usual PAW data, as the ground state did."}, "notes": ["The gradients are for atoms at rest. Vzz is the tensor's principal value of largest size. A coupling is the size of eQVzz/h, for the isotope's tabulated quadrupole moment Q (Stone, IAEA, INDC(NDS)-0833, 2021). A site's number counts its element's sites in the structure's order.", "Spin–orbit coupling is left out, which can move the gradients at and beside Au. In our tests it moved some heavy elements' by next to nothing, and Bi's in Bi₂Se₃ by over half.", "The gradients are those of the magnetic state, whose order, uneven filling of the orbitals or slight distortion can give a site a gradient or an asymmetry that the structure's symmetry forbids. Where it makes a site's atoms differ, the largest is given. An NQR line leaves out the hyperfine field of that order, which would split it.", "The remaining notes are on the crystal's structure and ground state.", "With spin–orbit coupling a gap in r²SCAN+U is usually too narrow, so it needn't be nearer the real one than the gap without.", "r²SCAN+U can choose the wrong magnetic order, or give one to a crystal that really has none.", "Where Cu is beyond divalent, the gap and the moments can be false: r²SCAN with a U gave both to LaCuO₃, whose films are paramagnetic metals (Wang et al., arXiv:2504.07369, 2025)."], "caution": "Some of these results are doubtful; see the notes after them.", "values": {"sites": {"Cu": {"Vzz_1e21_V_per_m2": -19.4, "asymmetry": 0.07, "isotope": "63Cu", "quadrupole_coupling_size_MHz": 103, "highest_NQR_line_MHz": 51.5}, "Au": {"Vzz_1e21_V_per_m2": -2.38, "asymmetry": 0.81, "Vzz_axis": "along b", "isotope": "197Au", "quadrupole_coupling_size_MHz": 31.4, "highest_NQR_line_MHz": 17.4}, "F1": {"Vzz_1e21_V_per_m2": 18.5, "asymmetry": 0.28}, "F2": {"Vzz_1e21_V_per_m2": 15.4, "asymmetry": 0.57}, "F3": {"Vzz_1e21_V_per_m2": 5.06, "asymmetry": 0.11}}}, "structure": {"cell": {"a": 7.752, "b": 14.477, "c": 4.748, "beta": 90.43}, "sites": [["Cu", "8f", 0.134, 0.0777, 0.5001], ["Au", "4e", 0, 0.3108, 0.25], ["F", "8f", 0.1033, 0.2055, 0.4971], ["F", "8f", 0.1256, 0.4131, 0.4818], ["F", "8f", 0.1188, 0.0581, 1.0039]], "relaxed_in": "r²SCAN+U (U = 3 eV on Cu)", "starting_structure": "a calculated one from the Alexandria database"}, "ground_state": {"method": "r²SCAN+U", "program": "dft", "energy_above_hull_meV_per_atom": 123, "magnetic_order": "antiferromagnetic"}, "notes_on_the_results": {"notes": ["By Löwdin's projections in the DFT code, Au's d orbitals hold 9.18 electrons, and dxy + dx²−y² − (dxz + dyz)/2 − dz² is +0.30, with z along the axis of Vzz. These counts move charge from anions to cations, so they compare only between sites with like neighbours, and to about 0.03 electron. A positive imbalance makes Vzz more positive, but uneven p orbitals, which aren't counted, often outweigh it.", "The gradient at Au is less sure than the known error says. Those of linear gold(I) were 11 to 38% too small, and those of square-planar gold(III) up to 1.9 mm/s off, most of all where the measured one is near zero.", "Where the asymmetry is near 1, Vzz's sign and axis say little.", "The remaining notes are on the crystal's structure and ground state.", "The crystal's relaxation moved far from the starting structure.", "The electrons with a U may settle in several states, and this is the lowest that a search found in this cell.", "The ground state's band edges weren't searched for again with spin–orbit coupling, so its gap with that may be too wide.", "The crystal has moments on Au, which has no U, and in our tests on such compounds the gap in r²SCAN+U was typically a third of HSE06's."]}, "run_times": {"this_property": ["r²SCAN+U single point with electric field gradients (36 atoms, 72 k-points, spin-polarised): 62 s on 16 vCPUs (Intel Xeon).", "r²SCAN+U single point (36 atoms, 72 k-points, spin-polarised): 67 s on 16 vCPUs (AMD EPYC).", "Together these used 34 vCPU-minutes."]}}